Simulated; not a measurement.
{"series": "Core levels after adsorption of the methylaluminium chlorides on bare amorphous Al₂O₃", "what_changes": "the number of Cl", "about": "These values are gathered from the members' own records, and the series may have further members that aren't given here. A pair of members is compared in the methods that have both. The methods disagree on it if two put it in opposite orders, each by more than any stated margin, and it's otherwise too close to tell if one is within that margin. Signs are counted likewise. A percentage is null where the mean size is within the margin. Agreement between methods doesn't show that they're right.", "quantities": [{"quantity": "Al 2p3/2 binding energy from the clean face's vacuum level, in eV", "methods_and_checks": ["Plane-wave PAW DFT in VASP 6.6.1, as the difference of total energies with and without a core hole, corrected on a surface for the hole's periodic images. Each functional takes the same structure, which r²SCAN+rVV10 in our DFT code relaxed, mostly from a learned potential's proposal. Each element's binding energies are tied to one measured line, so the functionals' agreement on their size shows little, and it's their changes between members that test them. The runs have a frozen core, and on our test molecules r²SCAN's 2p shifts of Al, Si, P and S were on average 6 to 7% larger than all-electron PySCF's, by up to 0.6 eV, and some metals' were off by as large a share or more. A small shift whose initial- and final-state parts nearly cancel can be off by a larger one. A member with unlike atoms of an element gives the sort that its note names. Unless the quantity names an element, that atom can be of another element from one member to the next, as the one that binds comes first. Outside metals each face has its own zero, its vacuum level, so a change of binding energy between faces includes that of their potentials, and spectra wouldn't show it as it stands. Members can differ in their site and coverage, and their own records have the known errors."], "members": [{"member": "AlMe3", "note": "2p3/2 of Al in AlMe3, bonded to 3 C, and to O of the surface; its sort is unchecked against measurements", "r²SCAN": 79.01, "HSE06": 78.98, "PBEsol": 78.88}, {"member": "AlMe2Cl", "note": "2p3/2 of Al in AlMe2Cl, bonded to 2 C and Cl, and to O of the surface; its sort is unchecked against measurements", "r²SCAN": 79.15, "HSE06": 79.11, "PBEsol": 79.01}, {"member": "AlCl3", "note": "2p3/2 of Al in AlCl3, bonded to 3 Cl, and to 2 O of the surface; its own record has a doubt; its sort is unchecked against measurements", "r²SCAN": 81.17, "HSE06": 81.15, "PBEsol": 80.86}], "agreement": {"margin": 0.1, "all methods": {"on_each_member's_sign": {"agree": 3, "disagree": 0}, "on_each_pair's_order": {"agree": 3, "disagree": 0}}, "HSE06 against r²SCAN": {"on_each_member's_sign": {"agree": 3, "disagree": 0}, "on_each_pair's_order": {"agree": 3, "disagree": 0}, "mean_difference": -0.03, "mean_absolute_difference_as_percent_of_the_mean_size": 0.0, "mean_absolute_difference_in_changes_between_members_as_percent_of_their_mean_size": 0.9}, "PBEsol against r²SCAN": {"on_each_member's_sign": {"agree": 3, "disagree": 0}, "on_each_pair's_order": {"agree": 3, "disagree": 0}, "mean_difference": -0.193, "mean_absolute_difference_as_percent_of_the_mean_size": 0.2, "mean_absolute_difference_in_changes_between_members_as_percent_of_their_mean_size": 8.3}}}, {"quantity": "shift of the named atom's line from the free molecule's, in eV", "methods_and_checks": ["Plane-wave PAW DFT in VASP 6.6.1, as the difference of total energies with and without a core hole, corrected on a surface for the hole's periodic images. Each functional takes the same structure, which r²SCAN+rVV10 in our DFT code relaxed, mostly from a learned potential's proposal. Each element's binding energies are tied to one measured line, so the functionals' agreement on their size shows little, and it's their changes between members that test them. The runs have a frozen core, and on our test molecules r²SCAN's 2p shifts of Al, Si, P and S were on average 6 to 7% larger than all-electron PySCF's, by up to 0.6 eV, and some metals' were off by as large a share or more. A small shift whose initial- and final-state parts nearly cancel can be off by a larger one. A member with unlike atoms of an element gives the sort that its note names. Unless the quantity names an element, that atom can be of another element from one member to the next, as the one that binds comes first. Outside metals each face has its own zero, its vacuum level, so a change of binding energy between faces includes that of their potentials, and spectra wouldn't show it as it stands. Members can differ in their site and coverage, and their own records have the known errors."], "members": [{"member": "AlMe3", "note": "2p3/2 of Al in AlMe3, bonded to 3 C, and to O of the surface; counted from free AlMe3's Al bonded to 3 C; its sort is unchecked against measurements", "r²SCAN": -0.33, "HSE06": -0.32, "PBEsol": -0.43}, {"member": "AlMe2Cl", "note": "2p3/2 of Al in AlMe2Cl, bonded to 2 C and Cl, and to O of the surface; counted from free AlMe2Cl's Al bonded to 2 C and Cl; its sort is unchecked against measurements", "r²SCAN": -1.31, "HSE06": -1.33, "PBEsol": -1.36}, {"member": "AlCl3", "note": "2p3/2 of Al in AlCl3, bonded to 3 Cl, and to 2 O of the surface; counted from free AlCl3's Al bonded to 3 Cl; its own record has a doubt; its sort is unchecked against measurements", "r²SCAN": -1.47, "HSE06": -1.49, "PBEsol": -1.55}], "agreement": {"margin": 0.1, "all methods": {"on_each_member's_sign": {"agree": 3, "disagree": 0}, "on_each_pair's_order": {"agree": 3, "disagree": 0}}, "HSE06 against r²SCAN": {"on_each_member's_sign": {"agree": 3, "disagree": 0}, "on_each_pair's_order": {"agree": 3, "disagree": 0}, "mean_difference": -0.01, "mean_absolute_difference_as_percent_of_the_mean_size": 1.6, "mean_absolute_difference_in_changes_between_members_as_percent_of_their_mean_size": 2.6}, "PBEsol against r²SCAN": {"on_each_member's_sign": {"agree": 3, "disagree": 0}, "on_each_pair's_order": {"agree": 3, "disagree": 0}, "mean_difference": -0.0767, "mean_absolute_difference_as_percent_of_the_mean_size": 7.4, "mean_absolute_difference_in_changes_between_members_as_percent_of_their_mean_size": 4.4}}}, {"quantity": "C 1s binding energy from the clean face's vacuum level, in eV", "methods_and_checks": ["Plane-wave PAW DFT in VASP 6.6.1, as the difference of total energies with and without a core hole, corrected on a surface for the hole's periodic images. Each functional takes the same structure, which r²SCAN+rVV10 in our DFT code relaxed, mostly from a learned potential's proposal. Each element's binding energies are tied to one measured line, so the functionals' agreement on their size shows little, and it's their changes between members that test them. The runs have a frozen core, and on our test molecules r²SCAN's 2p shifts of Al, Si, P and S were on average 6 to 7% larger than all-electron PySCF's, by up to 0.6 eV, and some metals' were off by as large a share or more. A small shift whose initial- and final-state parts nearly cancel can be off by a larger one. A member with unlike atoms of an element gives the sort that its note names. Unless the quantity names an element, that atom can be of another element from one member to the next, as the one that binds comes first. Outside metals each face has its own zero, its vacuum level, so a change of binding energy between faces includes that of their potentials, and spectra wouldn't show it as it stands. Members can differ in their site and coverage, and their own records have the known errors."], "members": [{"member": "AlMe3", "note": "1s of C in AlMe3, bonded to 3 H and Al, and to Al of the surface; its sort is unchecked against measurements", "r²SCAN": 289.93, "HSE06": 289.97, "PBEsol": 289.96}, {"member": "AlMe2Cl", "note": "1s of C in AlMe2Cl, bonded to 3 H and Al; its sort is unchecked against measurements", "r²SCAN": 288.86, "HSE06": 288.9, "PBEsol": 288.92}], "agreement": {"margin": 0.1, "all methods": {"on_each_member's_sign": {"agree": 2, "disagree": 0}, "on_each_pair's_order": {"agree": 1, "disagree": 0}}, "HSE06 against r²SCAN": {"on_each_member's_sign": {"agree": 2, "disagree": 0}, "on_each_pair's_order": {"agree": 1, "disagree": 0}, "mean_difference": 0.04, "mean_absolute_difference_as_percent_of_the_mean_size": 0.0, "mean_absolute_difference_in_changes_between_members_as_percent_of_their_mean_size": 0.0}, "PBEsol against r²SCAN": {"on_each_member's_sign": {"agree": 2, "disagree": 0}, "on_each_pair's_order": {"agree": 1, "disagree": 0}, "mean_difference": 0.045, "mean_absolute_difference_as_percent_of_the_mean_size": 0.0, "mean_absolute_difference_in_changes_between_members_as_percent_of_their_mean_size": 2.8}}}, {"quantity": "shift from the substrate's own line, of a surface atom that the species has changed, in eV", "methods_and_checks": ["Plane-wave PAW DFT in VASP 6.6.1, as the difference of total energies with and without a core hole, corrected on a surface for the hole's periodic images. Each functional takes the same structure, which r²SCAN+rVV10 in our DFT code relaxed, mostly from a learned potential's proposal. Each element's binding energies are tied to one measured line, so the functionals' agreement on their size shows little, and it's their changes between members that test them. The runs have a frozen core, and on our test molecules r²SCAN's 2p shifts of Al, Si, P and S were on average 6 to 7% larger than all-electron PySCF's, by up to 0.6 eV, and some metals' were off by as large a share or more. A small shift whose initial- and final-state parts nearly cancel can be off by a larger one. A member with unlike atoms of an element gives the sort that its note names. Unless the quantity names an element, that atom can be of another element from one member to the next, as the one that binds comes first. Outside metals each face has its own zero, its vacuum level, so a change of binding energy between faces includes that of their potentials, and spectra wouldn't show it as it stands. Members can differ in their site and coverage, and their own records have the known errors."], "members": [{"member": "AlMe3", "note": "1s of surface O bonded to 2 Al, and to Al of the species; its sort is unchecked against measurements", "r²SCAN": -0.12, "HSE06": -0.12, "PBEsol": -0.1}, {"member": "AlMe2Cl", "note": "1s of surface O bonded to 2 Al, and to Al of the species; its sort is unchecked against measurements", "r²SCAN": 0.02, "HSE06": 0.03, "PBEsol": 0.04}, {"member": "AlCl3", "note": "1s of surface O bonded to 2 Al, and to Al of the species; the mean of 1 at 0.35 and 1 at 0.56 in r²SCAN; its own record has a doubt; its sort is unchecked against measurements", "r²SCAN": 0.45, "HSE06": 0.48, "PBEsol": 0.47}], "agreement": {"margin": 0.1, "all methods": {"on_each_member's_sign": {"agree": 1, "disagree": 0, "too_close_to_tell": 2}, "on_each_pair's_order": {"agree": 3, "disagree": 0}}, "HSE06 against r²SCAN": {"on_each_member's_sign": {"agree": 2, "disagree": 0, "too_close_to_tell": 1}, "on_each_pair's_order": {"agree": 3, "disagree": 0}, "mean_difference": 0.0133, "mean_absolute_difference_as_percent_of_the_mean_size": 6.8, "mean_absolute_difference_in_changes_between_members_as_percent_of_their_mean_size": 5.3}, "PBEsol against r²SCAN": {"on_each_member's_sign": {"agree": 1, "disagree": 0, "too_close_to_tell": 2}, "on_each_pair's_order": {"agree": 3, "disagree": 0}, "mean_difference": 0.02, "mean_absolute_difference_as_percent_of_the_mean_size": 10.2, "mean_absolute_difference_in_changes_between_members_as_percent_of_their_mean_size": 0.0}}}, {"quantity": "Cl 2p3/2 binding energy from the clean face's vacuum level, in eV", "methods_and_checks": ["Plane-wave PAW DFT in VASP 6.6.1, as the difference of total energies with and without a core hole, corrected on a surface for the hole's periodic images. Each functional takes the same structure, which r²SCAN+rVV10 in our DFT code relaxed, mostly from a learned potential's proposal. Each element's binding energies are tied to one measured line, so the functionals' agreement on their size shows little, and it's their changes between members that test them. The runs have a frozen core, and on our test molecules r²SCAN's 2p shifts of Al, Si, P and S were on average 6 to 7% larger than all-electron PySCF's, by up to 0.6 eV, and some metals' were off by as large a share or more. A small shift whose initial- and final-state parts nearly cancel can be off by a larger one. A member with unlike atoms of an element gives the sort that its note names. Unless the quantity names an element, that atom can be of another element from one member to the next, as the one that binds comes first. Outside metals each face has its own zero, its vacuum level, so a change of binding energy between faces includes that of their potentials, and spectra wouldn't show it as it stands. Members can differ in their site and coverage, and their own records have the known errors."], "members": [{"member": "AlMe2Cl", "note": "2p3/2 of Cl in AlMe2Cl, bonded to Al, and to Al of the surface; its sort is unchecked against measurements", "r²SCAN": 205.45, "HSE06": 205.44, "PBEsol": 205.4}, {"member": "AlCl3", "note": "2p3/2 of Cl in AlCl3, bonded to Al, and to Al of the surface; the mean of 1 at 205.50 and 1 at 205.97 in r²SCAN; its own record has a doubt; its sort is unchecked against measurements", "r²SCAN": 205.74, "HSE06": 205.74, "PBEsol": 205.69}], "agreement": {"margin": 0.1, "all methods": {"on_each_member's_sign": {"agree": 2, "disagree": 0}, "on_each_pair's_order": {"agree": 1, "disagree": 0}}, "HSE06 against r²SCAN": {"on_each_member's_sign": {"agree": 2, "disagree": 0}, "on_each_pair's_order": {"agree": 1, "disagree": 0}, "mean_difference": -0.005, "mean_absolute_difference_as_percent_of_the_mean_size": 0.0, "mean_absolute_difference_in_changes_between_members_as_percent_of_their_mean_size": 3.4}, "PBEsol against r²SCAN": {"on_each_member's_sign": {"agree": 2, "disagree": 0}, "on_each_pair's_order": {"agree": 1, "disagree": 0}, "mean_difference": -0.05, "mean_absolute_difference_as_percent_of_the_mean_size": 0.0, "mean_absolute_difference_in_changes_between_members_as_percent_of_their_mean_size": 0.0}}}]}